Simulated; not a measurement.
{"formula": "Nb3Ge", "space_group": "Pm-3n", "property": "dilute substitutional solute", "of": {"solute": "P"}, "method": {"name": "r²SCAN supercell, relaxed in a fixed cell and corrected for its strain", "program": "dft", "known_error": "In pure non-magnetic metals, plain r²SCAN missed 22 measured heats of solution by 0.13 eV on average and up to 0.5, 32 changes of volume by 0.6 Å³ and up to 3.8, with transition metals' the worst, and 18 bindings with a vacancy by 0.07 eV and up to 0.2, and all three heats at saturation were 0.3 to 0.7 eV too high; no compound was checked; no magnet was checked in this functional."}, "notes": ["One atom of P took the place of one of Ge or Nb in a ferromagnetic supercell of 64 atoms that repeats every 10.3 Å, and the atoms were relaxed in the fixed cell. Each of two unlike sites was calculated.", "The remaining notes are on the crystal's structure and ground state.", "A real form can lie above another if it is made at high pressure or temperature. DFT can also misrank two forms, as r²SCAN puts rutile above anatase, and hcp Co above bcc."], "caution": "Some of these results are doubtful; see the notes after them.", "structure": {"cell": {"a": 5.147}, "sites": [["Nb", "6c", 0.25, 0, 0.5], ["Ge", "2a", 0, 0, 0]], "relaxed_in": "r²SCAN", "starting_structure": "a calculated one from the Materials Project"}, "values": {"replaces": "Ge", "heat_of_solution_from_its_element_eV": -2.2, "chemical_potential_of_the_replaced_atom_for_that_heat_from_its_element_eV": -1.53, "heat_of_solution_at_saturation_eV": 0.71, "change_of_volume_Å3_per_solute_atom": -3.8}, "ground_state": {"method": "r²SCAN", "program": "dft", "energy_above_hull_meV_per_atom": 50, "magnetic_order": "ferromagnetic", "kind_of_order_is_decided_in_this_method": false}, "notes_on_the_results": {"notes": ["Its heat of solution on Ge is −2.20 eV, counted from black P (space group Cmce; measured enthalpies usually start from red P or else from white P, which lies higher), so dissolving it gives off heat. By these energies the host lies above a mixture of other phases, and so can't grow in equilibrium. The conditions that those would set stand in for its growth, with a chemical potential, counted from the element at 0 K, of −1.53 eV for Ge. The heat would be −0.63 eV on Nb. At saturation the heat on Ge is 0.71 eV, with chemical potentials, counted from the elements at 0 K, of −2.91 eV for P and −1.53 eV for Ge, in equilibrium with elemental Nb, solid Nb₂Ge from Alexandria and solid Nb₃P from the Materials Project. That heat depends on how stable solid Nb₂Ge really is, for which only a predicted structure was used. The higher the heat at saturation, the less dissolves. The host lies 50 meV per atom above its competing phases of other formulas, and is taken as level with them for the chemical potentials, which is a convention: setting them by the host and some of those phases could move a heat by many times that much.", "With the P on Ge, relaxing moves the nearest atoms: 12 Nb by 0.05 Å inwards. The P stays on the site, and as nearest neighbours has 12 Nb at 2.83 Å. By the cell's stress and the host's bulk modulus, each atom of P would shrink the crystal by 3.8 Å³, or 22% of a mean atom's volume. This state has no moments, and no run started with one on the solute.", "On Nb the P would change the volume by −1.4 Å³, ends 0.61 Å off the site, and has 6 Nb at 2.51 to 2.83 Å and 1 Ge at 2.59 Å.", "No site between the atoms was calculated. Each cell was relaxed again after the P had been pushed 0.3 Å off its place, so that no symmetry could hold it. That lowered the cell's energy by 0.14 eV for the lone P on Nb, and the results above are for that form. A lower form may still have been missed. Zero-point motion and the entropy of vibrations are left out.", "The remaining notes are on the crystal's structure and ground state.", "Another structure of this formula, one from the Materials Project in space group P4_2/n, lies 42 meV per atom below the crystal.", "The magnetic order is undecided, since the lowest states are too close to rank with confidence. DFT often gives a metal weak moments that the real one lacks, so this one's may not be real."]}, "run_times": {"this_property": ["Choice of a supercell: 3 s on 16 vCPUs (AMD EPYC).", "r²SCAN single point, 2 runs (8 atoms, 1,024 k-points, spin-polarised): 19 to 21 s each on 4 vCPUs (AMD EPYC).", "r²SCAN single point, 4 runs (8 atoms, 1,024 k-points, spin-polarised): 31 to 42 s each on 4 vCPUs (AMD EPYC), summing to 2.3 min.", "r²SCAN single point, 3 runs (64 atoms, 128 k-points): 48 s to 5.7 min each on 16 vCPUs (AMD EPYC), summing to 8.7 min.", "r²SCAN relaxation in a fixed cell, 12 runs (64 atoms, 3×3×3 k-mesh): from 47 s (spin-polarised, 3 steps) to 6.4 min (spin-polarised, 4 steps) on 16 vCPUs, summing to 31 min.", "Together these used 11 vCPU-hours.", "Its runs, timed or not, include those on the perfect crystal, but not any shared ones behind its elements' energies and its competing phases."]}}